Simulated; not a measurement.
{"material": "amorphous C₄₉H₂₄Si₁₇N₁₀ at 1.893 g/cm³", "nominal_atomic_percent": {"C": 49.0, "H": 24.0, "N": 10.0, "Si": 17.0}, "how_its_cells_were_made": "Learned potentials (NEPs) cooled 6 melts of about 120 atoms (starting temperature 3500 to 4000 K) at 7.7 to 35 K/ps, at the stated density. Of several coolings of each, the amorphous one of lowest energy was annealed by the learned potential PET-MAD. The amorphous ones were 6 from NEP89. VASP, in r²SCAN+rVV10 without spin, then relaxed each glass's atoms at 0 K. Springs hindered gas molecules from forming while it was hot. The density is an input. So fast a quench leaves far more dangling bonds than a real film has, and the composition may really crystallise or unmix.", "cells": 6, "density": {"method": "It's an input.", "g_per_cm3": 1.89}, "pressure": {"method": "The static pressure at that density, in r²SCAN+rVV10 by our DFT code.", "known_error": "It was within 1.5 GPa of VASP's in 19 films. It depends on the quench, and isn't a prediction of a deposited film's stress.", "gpa": -1.2}, "thermal_conductivity": {"method": "Calculated by the harmonic theory of Allen and Feldman, in r²SCAN+rVV10 without spin, by our plane-wave PAW DFT code. That relaxed each cell's atoms again at its volume, to 0.003 eV/Å, and found its force constants by perturbation theory, at 500 eV and the k-point (¼, ¼, ¼). They were interpolated to 4×4×4 wavevectors, with the long-ranged forces of the Born charges. Those forces are left out in cells 2, 3, 4, 5 and 6, and the levels there are smeared by 0.05 eV. A mode's diffusivity sums its couplings to the others by the heat flux, and we gave that sum's delta function a Gaussian's standard deviation of 2 to 2.2 meV, which is four spacings of the lower half of the modes. The modes have Bose–Einstein statistics, and the structure is frozen at every temperature. Anharmonicity, the long free paths of sound waves, any electrons' heat and a film's interfaces are left out.", "known_error": "It failed its check, and can read far too low. For 17 films of silicon nitride, silicon and carbon at room temperature, it gave a median 0.7 of the measured value, and 0.4 to 1.0 for eight in ten. It told them apart no better than one constant does. Hydrogenated silicon came out at a third of the measured value, and a bulk diamond-like carbon at under a tenth. Three carbon films read 0.8 to 1.5 at room temperature, and 0.4 to 0.9 at 100 K.", "numerical_tests": "In tests on ten networks' cells, more k-points moved the value at 300 K by 1% or less, and the Born charges' forces by up to 3%. Twice the atoms raised silicon's by 11%. VASP's force constants, with our own sum, agreed within about 1% in one cell.", "cautions": ["Some of these results are doubtful; see the notes after them."], "at_300_k_w_per_m_k": 0.825, "its_standard_error_over_the_cells": 0.01, "by_cell_at_300_k_w_per_m_k": {"1": 0.825, "2": 0.79, "3": 0.796, "4": 0.857, "5": 0.818, "6": 0.862}, "thermal_diffusivity_at_300_k_mm2_per_s": 0.501, "by_temperature_w_per_m_k": {"100 K": 0.338, "150 K": 0.516, "200 K": 0.651, "250 K": 0.751, "300 K": 0.825, "400 K": 0.923, "500 K": 0.982, "600 K": 1.02}, "notes_on_the_results": {"cautions": ["In cell 2, halving or doubling the Gaussian changes the value at 100 K by 11%.", "Cell 2: Its response to a field was very uneven, or off by over 10% by the program's estimate, so it was run again without the field."]}}, "minimum_thermal_conductivity": {"method": "Cahill and Pohl's formula, for comparison, with the speeds of sound from Voigt's averages of VASP's r²SCAN+rVV10 elastic constants. For those a learned potential proposed how the ions follow a strain.", "known_error": "For 17 films, the value at 300 K was a median 0.75 of the measured one, and 0.55 to 1.5 for eight in ten. It told them apart no better than one constant does.", "longitudinal_and_transverse_speeds_km_per_s": [8.06, 4.73], "at_300_k_w_per_m_k": 1.5, "at_high_temperature_w_per_m_k": 2.0}, "thermodynamics": {"method": "Our harmonic sums over the same r²SCAN+rVV10 modes of our DFT code, at constant volume.", "known_error": "They weren't checked against measurements. They leave out anharmonicity, expansion, the glass transition and the configurational entropy.", "heat_capacity_j_per_g_k": {"100 K": 0.229, "150 K": 0.402, "200 K": 0.57, "250 K": 0.727, "300 K": 0.869, "400 K": 1.11, "500 K": 1.28, "600 K": 1.42}, "vibrational_entropy_at_300_k_j_per_k_and_mole_of_atoms": 8.38, "zero_point_energy_mev_per_atom": 170.0}, "vibrations": {"method": "Our sums over the same harmonic r²SCAN+rVV10 modes and Allen–Feldman diffusivities of our DFT code, with the cells pooled. A participation ratio is 1 where all atoms share a mode's energy equally.", "known_error": "They weren't checked against measurements. In four cells of various glasses, VASP's wavenumbers agreed within about 5 cm⁻¹ (root mean square). So small a cell describes the lowest band poorly, and overstates a localised mode's participation ratio.", "columns": ["per cent of the modes", "their mean diffusivity in mm²/s", "per cent of the conductivity at 300 K", "their mean participation ratio at Γ", "per cent of the infrared intensity at Γ, by the Born charges of cell 1"], "by_wavenumber_per_cm": {"0 to 200": [8.5, 0.874, 33.4, 0.31, 0.1], "200 to 400": [16.0, 0.634, 39.7, 0.36, 2.6], "400 to 600": [14.8, 0.412, 18.3, 0.35, 9.1], "600 to 800": [14.6, 0.207, 6.1, 0.26, 21.2], "800 to 1000": [13.5, 0.112, 1.9, 0.14, 39.5], "1000 to 1200": [8.8, 0.065, 0.4, 0.09, 5.5], "1200 to 1400": [8.3, 0.043, 0.1, 0.09, 3.8], "1400 to 1600": [6.4, 0.03, 0.0, 0.07, 6.0], "1600 to 1800": [0.7, 0.009, 0.0, 0.04, 9.5], "1800 to 2000": [0.2, 0.0, 0.0, 0.02, 0.6], "2000 to 2200": [0.5, 0.0, 0.0, 0.01, 0.8], "2200 to 2400": [0.4, 0.0, 0.0, 0.01, 0.5], "2800 to 3000": [1.6, 0.002, 0.0, 0.01, 0.3], "3000 to 3200": [5.4, 0.001, 0.0, 0.01, 0.8], "3200 to 3400": [0.2, 0.002, 0.0, 0.02, 0.0], "3400 to 3600": [0.1, 0.0, 0.0, 0.01, 0.0]}}, "run_times": ["r²SCAN+rVV10 relaxation, perturbation theory with a field and Allen–Feldman sums in our DFT code, 2 runs (118 to 123 atoms): 657 to 847 s each on 16 vCPUs (AMD EPYC).", "r²SCAN+rVV10 relaxation, perturbation theory and Allen–Feldman sums in our DFT code, 5 runs (118 to 123 atoms): 553 to 626 s each on 16 vCPUs (AMD EPYC)."]}